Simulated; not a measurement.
{"formula": "Sr6Si2NBr", "space_group": "Fm-3m", "property": "refractive index and optical absorption", "method": {"name": "r²SCAN+rVV10 by independent particles, moved to HSE06's gap, without excitons, local fields, phonons or spin–orbit coupling", "program": "dft", "known_error": "In our tests on 54 crystals with direct gaps over 1.2 eV, it missed the refractive index measured below the gap by 3% on average, while Abbe numbers were about a quarter too high, and absorption near the edge was often only half the measured."}, "caution": "Some of these results are doubtful; see the notes after them.", "values": {"refractive_index_at_long_wavelengths": 3.91, "electronic_permittivity": 15.3, "refractive_index_at_589_nm": 3.48, "abbe_number": null, "onset_of_direct_absorption_at_1_per_μm_eV": 0.49, "onset_above_band_gap_eV": 0.02, "onset_of_direct_absorption_at_10_per_μm_eV": 0.96, "direct_absorption_at_589_nm_per_μm": 40, "efficiency_of_an_ideal_solar_cell_0.5_μm_thick_by_direct_absorption_percent": 13.4}, "structure": {"cell": {"a": 10.761}, "sites": [["Sr", "24e", 0.2305, 0, 0], ["Si", "8c", 0.25, 0.25, 0.25], ["N", "4a", 0, 0, 0], ["Br", "4b", 0.5, 0.5, 0.5]], "relaxed_in": "r²SCAN+rVV10", "starting_structure": "a guess, made by putting other elements into a known structure and scaling its cell"}, "ground_state": {"method": "r²SCAN+rVV10", "program": "dft", "energy_above_hull_meV_per_atom": 224, "magnetic_order": "none"}, "notes_on_the_results": {"notes": ["Every transition is moved up by 0.18 eV, which makes the least direct gap 0.47 eV, as in HSE06. That is also its band gap.", "The transition across r²SCAN+rVV10's least direct gap, at Γ, is allowed: its Kane energy 2|p|²/m is 3.05 eV, as a mean over polarisations. Several states lie at each end, and the Kane energy is summed over those at one end.", "Up to 7 eV, the mean ε₂, smoothed by 0.1 eV, has peaks of 13 at 2.2 eV and 15 at 2.9 eV.", "Light of 589 nm lies above the direct gap, so the index there is the real part of a complex one, which we haven't tested and which can change fast with the wavelength. The index doesn't rise from 656 nm to 486, where it is 3.59 and 3.11, so it has no Abbe number.", "Sunlight (AM1.5G) offers 66.8 mA/cm² above the band gap of 0.47 eV, of which a film 500 nm thick on a mirror, with no reflection at its front, absorbs 66.3. With only the radiative loss of a perfect absorber with that gap, a film's efficiency would be 13.4%.", "The onsets share the error of HSE06's gap. In our tests on 27 semiconductors to which it gave under 1 eV, HSE06 missed the measured gap by 0.2 eV on average.", "The remaining notes are on the crystal's structure and ground state.", "In r²SCAN+rVV10, a gap as narrow as this crystal's is often half the real one, or less."]}, "run_times": {"this_property": ["HSE06 single point (10 atoms, 4×4×4 k-mesh): 15 s on 16 vCPUs (Intel Xeon).", "HSE06 single point with band energies (10 atoms, 4×4×4 k-mesh, bands at 2 k-points): 21 s on 16 vCPUs (Intel Xeon).", "r²SCAN+rVV10 single point with independent-particle optics (10 atoms, 5×5×5 k-mesh, 125 bands, k·p interpolation between the k-points): 42 s on 4 vCPUs (Intel Xeon).", "r²SCAN+rVV10 single point with independent-particle optics (10 atoms, 5×5×5 k-mesh, 1 k-point for the optics, 44 empty bands): 23 s on 4 vCPUs (Intel Xeon).", "Together these used 14 vCPU-minutes."]}}